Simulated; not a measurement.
{"series": "H that takes the H off one passivated site (at H109, a dangling bond on Ge, backed by three Si) in a stack of SiO₂ on relaxed Si₀.₇₅Ge₀.₂₅(001), by that H", "what_changes": "that H", "about": "These values are gathered from the members' own records, and the series may have further members that aren't given here. A pair of members is compared in the methods that have both. The methods disagree on it if two put it in opposite orders, each by more than any stated margin, and it's otherwise too close to tell if one is within that margin. Signs are counted likewise. A percentage is null where the mean size is within the margin. Agreement between methods doesn't show that they're right.", "quantities": [{"quantity": "the barrier from the start, in eV", "methods_and_checks": ["Plane-wave PAW DFT, with waves that fade out about a cutoff of 510 eV and end at 561, the one k-point (¼, ¼, ¼) and 0.01 eV of Gaussian smearing. A learned potential proposed each route, and r²SCAN and HSE06 each relaxed its ends and its elastic band, unless a member's note says otherwise. The other hybrids are single points on HSE06's path, and the other functionals on r²SCAN's. Each member has its own lowest route, so the partner atoms can differ, as well as what the series changes. A route has a start and an end. Each is this route's own local minimum, with the reactants or the products side by side, and their lowest form can lie well under it. A site alone was relaxed once from the clean stack's structure, with no search for lower forms. Against 10 measured activation energies of H₂'s reaction with dangling bonds and of the H's loss, with zero-point terms, HSE06 was 0.35 eV off on average (16% of their size). That missed our marks, but beat predicting no change between like cases. The others' mean misses were: HISS 0.36 eV (17%), r²SCAN 0.39 eV (18%). At the Si and Ge of a channel, its barriers counted from H₂ in the gas were on average 0.33 eV too low (21%), and its energies to free an H atom 0.48 eV too high (18%). Some of the measured barriers count from H₂ dissolved in the oxide, which could move that first error by 0.1 eV (6%) either way. Those are all in Si, SiGe, SiC or SiO₂, and no other material's, passivant's or step's energy was checked. On SiO₂ on relaxed Si₀.₇₅Ge₀.₂₅(001): The alloy's order has two planes of pure Si and two of half Ge in turn, which a trend with depth will follow."], "members": [{"member": "H in a bond of the channel, with the charge +1", "note": "The step is Ge–H + H in a bond of the channel → bare Ge + H₂, in a cell of charge +1. In HSE06 and r²SCAN an atom over 5 Å away moves by over 0.4 Å between the ends, so the energies may include a change in the stack itself. In r²SCAN another route's start, with the reactants placed otherwise, lies 0.16 eV under this one's, so the barrier from there is that much higher.", "HSE06": 1.44, "HISS": 1.65, "r²SCAN": 1.38}, {"member": "a proton on an anion", "note": "The step is Ge–H + H on an anion → bare Ge + H₂, in a cell of charge +1. In HSE06 and r²SCAN an atom over 5 Å away moves by over 0.4 Å between the ends, so the energies may include a change in the stack itself.", "HSE06": 0.65, "HISS": 0.76, "r²SCAN": 0.52}], "agreement": {"margin": 0.05, "all methods": {"on_each_member's_sign": {"agree": 2, "disagree": 0}, "on_each_pair's_order": {"agree": 1, "disagree": 0}}, "HISS against HSE06": {"on_each_member's_sign": {"agree": 2, "disagree": 0}, "on_each_pair's_order": {"agree": 1, "disagree": 0}, "mean_difference": 0.16, "mean_absolute_difference_as_percent_of_the_mean_size": 15.3, "mean_absolute_difference_in_changes_between_members_as_percent_of_their_mean_size": 12.7}, "r²SCAN against HSE06": {"on_each_member's_sign": {"agree": 2, "disagree": 0}, "on_each_pair's_order": {"agree": 1, "disagree": 0}, "mean_difference": -0.095, "mean_absolute_difference_as_percent_of_the_mean_size": 9.1, "mean_absolute_difference_in_changes_between_members_as_percent_of_their_mean_size": 8.9}}}, {"quantity": "the reverse barrier, in eV", "methods_and_checks": ["Plane-wave PAW DFT, with waves that fade out about a cutoff of 510 eV and end at 561, the one k-point (¼, ¼, ¼) and 0.01 eV of Gaussian smearing. A learned potential proposed each route, and r²SCAN and HSE06 each relaxed its ends and its elastic band, unless a member's note says otherwise. The other hybrids are single points on HSE06's path, and the other functionals on r²SCAN's. Each member has its own lowest route, so the partner atoms can differ, as well as what the series changes. A route has a start and an end. Each is this route's own local minimum, with the reactants or the products side by side, and their lowest form can lie well under it. A site alone was relaxed once from the clean stack's structure, with no search for lower forms. Against 10 measured activation energies of H₂'s reaction with dangling bonds and of the H's loss, with zero-point terms, HSE06 was 0.35 eV off on average (16% of their size). That missed our marks, but beat predicting no change between like cases. The others' mean misses were: HISS 0.36 eV (17%), r²SCAN 0.39 eV (18%). At the Si and Ge of a channel, its barriers counted from H₂ in the gas were on average 0.33 eV too low (21%), and its energies to free an H atom 0.48 eV too high (18%). Some of the measured barriers count from H₂ dissolved in the oxide, which could move that first error by 0.1 eV (6%) either way. Those are all in Si, SiGe, SiC or SiO₂, and no other material's, passivant's or step's energy was checked. On SiO₂ on relaxed Si₀.₇₅Ge₀.₂₅(001): The alloy's order has two planes of pure Si and two of half Ge in turn, which a trend with depth will follow."], "members": [{"member": "H in a bond of the channel, with the charge +1", "note": "The step is Ge–H + H in a bond of the channel → bare Ge + H₂, in a cell of charge +1. In HSE06 and r²SCAN an atom over 5 Å away moves by over 0.4 Å between the ends, so the energies may include a change in the stack itself. In r²SCAN another route's start, with the reactants placed otherwise, lies 0.16 eV under this one's, so the barrier from there is that much higher.", "HSE06": 0.67, "HISS": 0.81, "r²SCAN": 0.55}, {"member": "a proton on an anion", "note": "The step is Ge–H + H on an anion → bare Ge + H₂, in a cell of charge +1. In HSE06 and r²SCAN an atom over 5 Å away moves by over 0.4 Å between the ends, so the energies may include a change in the stack itself.", "HSE06": 0.28, "HISS": 0.36, "r²SCAN": 0.23}], "agreement": {"margin": 0.05, "all methods": {"on_each_member's_sign": {"agree": 2, "disagree": 0}, "on_each_pair's_order": {"agree": 1, "disagree": 0}}, "HISS against HSE06": {"on_each_member's_sign": {"agree": 2, "disagree": 0}, "on_each_pair's_order": {"agree": 1, "disagree": 0}, "mean_difference": 0.11, "mean_absolute_difference_as_percent_of_the_mean_size": 23.2, "mean_absolute_difference_in_changes_between_members_as_percent_of_their_mean_size": 15.4}, "r²SCAN against HSE06": {"on_each_member's_sign": {"agree": 2, "disagree": 0}, "on_each_pair's_order": {"agree": 1, "disagree": 0}, "mean_difference": -0.085, "mean_absolute_difference_as_percent_of_the_mean_size": 17.9, "mean_absolute_difference_in_changes_between_members_as_percent_of_their_mean_size": 17.9}}}, {"quantity": "the reaction energy, in eV", "methods_and_checks": ["Plane-wave PAW DFT, with waves that fade out about a cutoff of 510 eV and end at 561, the one k-point (¼, ¼, ¼) and 0.01 eV of Gaussian smearing. A learned potential proposed each route, and r²SCAN and HSE06 each relaxed its ends and its elastic band, unless a member's note says otherwise. The other hybrids are single points on HSE06's path, and the other functionals on r²SCAN's. Each member has its own lowest route, so the partner atoms can differ, as well as what the series changes. A route has a start and an end. Each is this route's own local minimum, with the reactants or the products side by side, and their lowest form can lie well under it. A site alone was relaxed once from the clean stack's structure, with no search for lower forms. Against 10 measured activation energies of H₂'s reaction with dangling bonds and of the H's loss, with zero-point terms, HSE06 was 0.35 eV off on average (16% of their size). That missed our marks, but beat predicting no change between like cases. The others' mean misses were: HISS 0.36 eV (17%), r²SCAN 0.39 eV (18%). At the Si and Ge of a channel, its barriers counted from H₂ in the gas were on average 0.33 eV too low (21%), and its energies to free an H atom 0.48 eV too high (18%). Some of the measured barriers count from H₂ dissolved in the oxide, which could move that first error by 0.1 eV (6%) either way. Those are all in Si, SiGe, SiC or SiO₂, and no other material's, passivant's or step's energy was checked. On SiO₂ on relaxed Si₀.₇₅Ge₀.₂₅(001): The alloy's order has two planes of pure Si and two of half Ge in turn, which a trend with depth will follow."], "members": [{"member": "H in a bond of the channel, with the charge +1", "note": "The step is Ge–H + H in a bond of the channel → bare Ge + H₂, in a cell of charge +1. In HSE06 and r²SCAN an atom over 5 Å away moves by over 0.4 Å between the ends, so the energies may include a change in the stack itself. In r²SCAN another route's start, with the reactants placed otherwise, lies 0.16 eV under this one's, so the barrier from there is that much higher.", "HSE06": 0.77, "HISS": 0.85, "r²SCAN": 0.82}, {"member": "a proton on an anion", "note": "The step is Ge–H + H on an anion → bare Ge + H₂, in a cell of charge +1. In HSE06 and r²SCAN an atom over 5 Å away moves by over 0.4 Å between the ends, so the energies may include a change in the stack itself.", "HSE06": 0.38, "HISS": 0.41, "r²SCAN": 0.3}], "agreement": {"margin": 0.05, "all methods": {"on_each_member's_sign": {"agree": 2, "disagree": 0}, "on_each_pair's_order": {"agree": 1, "disagree": 0}}, "HISS against HSE06": {"on_each_member's_sign": {"agree": 2, "disagree": 0}, "on_each_pair's_order": {"agree": 1, "disagree": 0}, "mean_difference": 0.055, "mean_absolute_difference_as_percent_of_the_mean_size": 9.6, "mean_absolute_difference_in_changes_between_members_as_percent_of_their_mean_size": 12.8}, "r²SCAN against HSE06": {"on_each_member's_sign": {"agree": 2, "disagree": 0}, "on_each_pair's_order": {"agree": 1, "disagree": 0}, "mean_difference": -0.015, "mean_absolute_difference_as_percent_of_the_mean_size": 11.3, "mean_absolute_difference_in_changes_between_members_as_percent_of_their_mean_size": 33.3}}}]}